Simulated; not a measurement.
{"formula": "YBiO3", "space_group": "R3c", "property": "point defect", "of": {"defect": "Zr on Y's site"}, "method": {"name": "r²SCAN supercell at one k-point, searched from several starting structures in PBEsol, corrected for its size, and set against HSE06's band edges", "program": "VASP 6.6.1, with our DFT code for the band edges and the permittivity, and pydefect 0.10.1 for the correction"}, "notes": ["Charges from +1 to −1 were calculated, in a supercell of 60 atoms whose images lie 10.5 Å apart. There, at one mean-value k-point, away from Γ, VASP relaxed twelve defect structures with PBEsol, and then, with r²SCAN, the best at each charge that the defect held. A relaxation stops, often at its first step in the second functional, once it is predicted to gain under 4 meV more in the first or 8 meV in the second, and that gain is counted. One that runs out of steps may have up to 50 meV left. The size correction (after Kumagai and Oba) uses a static permittivity of 21 to 26 by axis.", "Where Zr has a partly filled d or f shell, its levels are less sure, since r²SCAN misplaces such a shell.", "Each charge's spin was chosen at a k-point that splits degenerate levels, and in PBEsol unless another came close there, so a higher one may be the true one. Only the nearest neighbours are listed, so longer bonds may be left out. In such a compound of Bi, HSE06's gap may be too wide as well as too narrow, and the levels' depths err with it. The edges' error also passes into the formation energies of charged states, and of those with a shallow or localised carrier.", "The remaining notes are on the crystal's structure and ground state.", "With spin–orbit coupling a gap in r²SCAN is usually too narrow, so it needn't be nearer the real one than the gap without."], "caution": "Some of these results are doubtful; see the notes after them.", "values": {"host_band_gap_eV": 4.3, "stable_charges": [1], "further_charges_may_be_stable": true, "transition_levels": [], "formation_energy_with_fermi_level_at_valence_band_top_eV": {"+1": -1.97}, "formation_energy_with_fermi_level_in_mid_gap_eV": 0.18, "growth_for_these_energies": {"favours_the_defect": "most", "chemical_potentials_from_elements_at_0_K_eV": {"Zr": -7.03, "Y": -6.37}, "in_equilibrium_with": ["the phases into which the crystal would decompose, in its place", "elemental Bi", "solid Y₂O₃ from the Materials Project", "solid Y₃Bi₅O₁₂ (structure by analogy)", "solid Y₄Zr₃O₁₂ from the Materials Project"]}}, "structure": {"cell": {"a": 6.055, "c": 15.025}, "sites": [["Y", "6a", 0, 0, 0], ["Bi", "6a", 0, 0, 0.2119], ["O", "18b", 0.0464, 0.2907, 0.1118]], "relaxed_in": "r²SCAN", "starting_structure": "a calculated one from the Materials Project"}, "ground_state": {"method": "r²SCAN", "program": "our DFT code", "energy_above_hull_meV_per_atom": 65, "magnetic_order": "none"}, "notes_on_the_results": {"notes": ["Aligned by the mean electrostatic potential, HSE06's valence-band top lies 0.55 eV below r²SCAN's, and its conduction-band bottom 0.18 eV above r²SCAN's, whose gap is 3.57 eV with the supercell's settings. These values leave out spin–orbit coupling, which narrows the ground state's gap by 0.46 eV. Unless it is said below, a deep level stays put while those edges move, so its depth changes by that edge's shift.", "At a charge of +1, it has 6 O at 2.05 to 2.23 Å, where Y had 6 O at 2.22 to 2.35 Å. At a charge of −1, it has 6 O at 2.07 to 2.35 Å, where Y had 6 O at 2.22 to 2.35 Å, and one Bi atom has moved 0.9 Å towards the defect's site.", "These energies put the crystal 65 meV per atom above its competing phases of other formulas, so it is taken as level with them, which narrows the chemical potentials' range or fixes them.", "The following capture's numbers are only for information, and aren't settled, since the energy of one of its two charges isn't. At a charge of 0 the defect can capture a hole from the valence-band top, which frees 3.41 eV. The atoms then move, by 7.0 amu^½ Å in mass-weighted distance, and give 1.53 eV to phonons, so the emission peaks at 1.87 eV. Of that relaxation, 0.29 eV is the correction for the cell's size, mostly for the ions' polarisation beyond it. The motion and its forces are only those within the cell. By the forces that set off that motion, the phonons' mean energy is 33 meV, and so the Huang–Rhys factor is 46. That makes the band 0.53 eV wide at half its height in the cold, and 0.71 eV at 300 K. The two states' parabolas cross 0.57 eV up, which is the classical barrier to capture without light. Any error in HSE06's gap passes into these energies. This capture is at the level (+1/0), 3.41 eV above the valence-band top and 0.90 eV below the conduction-band bottom. That isn't among the levels above, since the state at a charge of 0 misses being stable by 0.09 eV where it comes nearest. In that state the electron traps itself. 58% of its orbital is on one Bi, with 15% in all on two O nearby. The Bi's 6 bonds to O, of 2.22 to 2.67 Å, change by between −0.19 and +0.90 Å. The Bi moves 0.35 Å relative to those neighbours.", "At a charge of −1, but for the move of the conduction-band bottom to HSE06's, electrons are bound hardly more deeply than in the perfect crystal, if at all, and may lie on the host. So that charge isn't counted. Whether a charge more negative than +1 is stable isn't known, since that turns on an energy that this method can't give.", "These numbers aren't settled, and are only for information. With the Fermi level at the valence-band top, the formation energy came out at 1.44 eV at a charge of 0 and 4.66 eV at −1. Counted from the valence-band top, the runs put the level (+1/−1) at 3.31 eV.", "O₂ is taken as no richer than at 1000 K and 1 bar, and all else is at 0 K. With the Fermi level less than 1.97 eV above the valence-band top its energy is below zero, so it would form until it had pushed the Fermi level back. No growth is in equilibrium with so unstable a crystal. Its own atoms' chemical potentials are on average 0.07 eV higher than those that are used, and one element's may be many times that, which would shift the formation energies, but not the levels.", "The remaining notes are on the crystal's structure and ground state.", "Another structure of this formula, one built by analogy in space group C2/c, lies 14 meV per atom below the crystal.", "Without spin–orbit coupling, a wide gap in r²SCAN of an oxide of Bi is typically within about 10% of the measured edge of absorption."], "on_the_method": {"known_error": "Twenty donors' levels were 0.15 eV from measured ones on average, but the seven deeper than 0.1 eV were 0.4 off and the worst 1.4; formation energies were 0.5 eV off for Schottky and Frenkel pairs, nearly all in halides, and a like calculation of neutral oxygen vacancies was 0.8 eV off."}}, "run_times": {"this_property": ["Our DFT code, r²SCAN single point (10 atoms, 4×4×4 k-mesh): 9 s on 4 vCPUs (Intel Xeon Platinum 8488C).", "Our DFT code, HSE06 single point with band energies (10 atoms, 3×3×3 k-mesh, bands at 4 k-points): 24 s on 16 vCPUs (AMD EPYC).", "Our DFT code, r²SCAN single point with band energies (10 atoms, 5×5×5 k-mesh, bands at 4 k-points): 8 s on 4 vCPUs (AMD EPYC).", "Our DFT code, r²SCAN DFPT Γ-point phonons, permittivity and Born charges with their ground state (10 atoms, 4×4×4 k-mesh, further k-points of its own for the field's response): 20 s on 16 vCPUs (AMD EPYC).", "pydefect, finite-size charge corrections, 20 runs: 2 to 4 s each on 4 vCPUs (AMD EPYC), summing to 56 s.", "Its runs, timed or not, include those on the perfect crystal, and any on an element, but not those behind its hull of competing phases."]}}